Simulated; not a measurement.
{"formula": "SiC", "space_group": "F-43m", "property": "point defect", "of": {"defect": "Cu on Si's site"}, "method": {"name": "HSE06 supercell at one k-point, with the atoms relaxed from where r²SCAN left them after a search in PBEsol, and corrected for its size, with r²SCAN's changes of energy in a larger supercell of 144 atoms", "program": "VASP 6.6.1, with our DFT code for the band gap and the permittivities, and pydefect 0.10.1 for the correction", "known_error": "Twelve levels of V to Ni in five semiconductors, none an oxide or halide, lay 0.2 eV too near the valence band on average and up to 0.75; those tests had no larger supercell and no relaxation in the hybrid. This method failed a later check on 3d metals on a host atom's site, though it would have passed without the cases in Ge. It missed 10 of 29 measured levels, and we allowed at most a fifth. With each missed one put at a band edge, it was off by 22% of the gap on average, and a guess of mid-gap by 22%. That leaves out 16 more, which it hadn't settled or hadn't been run for. Of the 14 in hosts other than Ge it missed 1, and was off by 9%, against that guess's 22%."}, "notes": ["Each charge's spin was chosen at a k-point that splits degenerate levels, and in PBEsol unless another came close there, so a higher one may be the true one. Only the nearest neighbours are listed, so longer bonds may be left out.", "The remaining notes are on the crystal's structure and ground state.", "The gap in r²SCAN is typically 20 to 30% too narrow, by our tests."], "caution": "Some of these results are doubtful; see the notes after them.", "structure": {"cell": {"a": 4.356}, "sites": [["Si", "4a", 0, 0, 0], ["C", "4c", 0.25, 0.25, 0.25]], "relaxed_in": "r²SCAN", "starting_structure": "a measured one from the Crystallography Open Database"}, "values": {"host_band_gap_eV": 2.23, "stable_charges": [0, -1, -2], "transition_levels": [{"charges": "0/-1", "above_valence_band_eV": 1.42, "below_conduction_band_eV": 0.81}, {"charges": "-1/-2", "above_valence_band_eV": 1.98, "below_conduction_band_eV": 0.25}], "capture_of_a_carrier": {"charge_before": -1, "captures": "hole", "zero_phonon_line_eV": 1.42, "relaxation_energy_eV": 0.26, "mean_phonon_energy_meV": 76, "huang_rhys_factor": 3.4, "classical_barrier_to_nonradiative_capture_eV": 1.29, "emission_peak_if_radiative_eV": 1.16, "emission_width_at_300_K_eV": 0.35}}, "ground_state": {"method": "r²SCAN", "program": "our DFT code", "energy_above_hull_meV_per_atom": 0, "magnetic_order": "none"}, "notes_on_the_results": {"notes": ["Charges from +3 to −3 were calculated, in a supercell of 72 atoms whose images lie 9.7 Å apart. There, at one mean-value k-point, away from Γ, VASP relaxed 21 defect structures with PBEsol, and then, with r²SCAN, the best at each charge that the defect held. A relaxation stops, often at its first step in the second functional, once it is predicted to gain under 4 meV more in the first or 8 meV in the second, and that gain is counted. One that runs out of steps may have up to 50 meV left. The size correction (after Kumagai and Oba) uses a static permittivity of 9.8.", "VASP then relaxed the perfect cell and seven of the defect's structures in HSE06, on the same lattice. The perfect cell's atoms hardly moved. The valence-band top is the perfect cell's highest level, moved by r²SCAN's step from its k-point to the true top, and the gap of 2.2 eV is HSE06's by our DFT code.", "With r²SCAN, VASP also relaxed the states that are stable or nearly so in a larger supercell, of 144 atoms whose images lie 12.7 Å apart, and corrected them likewise. That changed their energies by −0.05 eV at +1, −0.03 eV at 0, 0.00 eV at −1 and −0.04 eV at −2. HSE06 wasn't run in that cell, and its energies at those charges are given the same changes.", "As the Fermi level rises through the gap, the defect's charge goes from 0 to −1, then −2. (0/−1) lies 1.42 eV above the valence-band top and 0.81 eV below the conduction-band bottom. (−1/−2) lies 1.98 eV above the valence-band top and 0.25 eV below the conduction-band bottom. No positive state was found to be stable in the gap (though the crossing (+1/0) lies only 0.10 eV inside the valence band).", "Counting from the valence-band top, the study from r²SCAN's energies, in the same gap, has (+1/0) at 0.29 eV; (0/−1) at 1.59 eV; (−1/−2) at 2.21 eV.", "At a charge of −2, with one unpaired electron and 58% of the atoms' spin on one Cu, it has 4 C at 2.03 Å, where Si had 4 C at 1.89 Å. At a charge of −1, with two unpaired electrons and 40% of the atoms' spin on one Cu, it has 4 C at 1.99 to 2.04 Å, where Si had 4 C at 1.89 Å. At a charge of 0, with three unpaired electrons and 32% of the atoms' spin on one Cu, it has 4 C at 2.02 Å, where Si had 4 C at 1.89 Å.", "The defect's own relaxation in HSE06 gained 0.03 eV at +3, 0.02 eV at +2, 0.03 eV at +1, 0.02 eV at 0, 0.02 eV at −1, 0.01 eV at −2 and 0.01 eV at −3.", "At a charge of −1 the defect can capture a hole from the valence-band top, which frees 1.42 eV. The atoms then move, by 0.8 amu^½ Å in mass-weighted distance, and give 0.26 eV to phonons, so the emission peaks at 1.16 eV. Of that relaxation, 0.11 eV is the correction for the cell's size, mostly for the ions' polarisation beyond it. The motion and its forces are only those within the cell. By the forces that set off that motion, the phonons' mean energy is 76 meV, and so the Huang–Rhys factor is 3.4. That makes the band 0.33 eV wide at half its height in the cold, and 0.35 eV at 300 K. The two states' parabolas cross 1.3 eV up, which is the classical barrier to capture without light. Any error in HSE06's gap passes into these energies. Stiff modes rule the phonons' mean energy, so the Huang–Rhys factor is a lower bound. This isn't the light of a transition within Cu's own d or f shells, which wasn't calculated. In our one test, HSE06 put the emission of C in GaN 0.6 eV too low.", "Where Cu has a partly filled d or f shell, its levels are less sure, since its starting structures and spins come from semilocal functionals, and a hybrid too can misplace such a shell. That near the conduction-band bottom, and at so high a charge, (−1/−2) may not lie in the gap at all, given the error of the correction for the cell's size.", "The functionals r²SCAN and HSE06 agree that this defect can turn negative (an acceptor level), but not on whether it can also turn positive (a donor level): in r²SCAN it is stable at a charge of +1, 0, −1 and −2; in HSE06 at 0, −1 and −2. A level counts here however deep it is, and needn't dope the crystal. Of the levels that can be compared, (−1/−2) differs most: r²SCAN and HSE06 put it 99% and 89% of the way up their gaps, and differ by 10% of the gap. These results aren't independent: the hybrid starts from r²SCAN's structures and spins and tries no other charge, and r²SCAN takes HSE06's band edges. The defect wasn't calculated in DD-RSH-CAM.", "Across a series of dopants on Si's site in this crystal, r²SCAN, HSE06 and DD-RSH-CAM mostly agree on the trend of the levels that all three give as values. Among 16 dopants, 63 pairs of those levels have the same charges and lie at least 5% of the gap apart in some functional, and all three put 58 of these pairs in the same order. That leaves out any level that one of them doesn't settle, on which they may agree less. On whether a dopant can turn positive, negative, both or neither anywhere in the gap, they agree for 14 of the 20 whose stable charges all three give."]}, "run_times": {"this_property": ["Our DFT code, r²SCAN single point (2 atoms, 432 k-points): 3 s on 4 vCPUs (AMD EPYC).", "Our DFT code, HSE06 single point with band energies (2 atoms, 432 k-points, bands at 1 k-point): 4 s on 16 vCPUs (AMD EPYC).", "Our DFT code, r²SCAN single point with band energies (2 atoms, 10×10×10 k-mesh, bands at 4 k-points): 3 s on 4 vCPUs (AMD EPYC).", "Our DFT code, r²SCAN DFPT Γ-point phonons, permittivity and Born charges with their ground state (2 atoms, 432 k-points, further k-points of its own for the field's response): 5 s on 4 vCPUs (AMD EPYC).", "pydefect, finite-size charge corrections, 35 runs: 2 to 3 s each on 4 vCPUs (AMD EPYC), summing to 79 s.", "Its runs, timed or not, include those on the perfect crystal, and the semilocal search for the defect's structures."]}}